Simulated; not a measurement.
{"material": "P6/mmm SrPd₅(0001) on Ccce AuSn₄(010)", "family": "joints between two conductors", "design": {"substrate": "AuSn4", "film": "SrPd5", "fit": 1}, "method": "One abrupt interface between two stoichiometric slabs in vacuum, at 0 K, with the film strained to the substrate. Indices are on the axes of each space group's standard setting. Each crystal was relaxed beforehand in r²SCAN+rVV10 in VASP. The learned potential PET-MAD ranked its faces and endings, and with D3 chose the arrangement, and but for magnetic metals and some other magnets set the film's thinning and inner displacements and each slab's far face, which DFT holds as they are. r²SCAN+rVV10 in our DFT code (PAW, 480 eV, dipole correction) relaxed up to 6 Å on each side of the interface, and the same atoms of each slab alone, for up to three pairs of endings. The values are those of the pair with the highest work of separation less the cost of its two cuts, which is the potential's less what the bare slabs gain in DFT.", "check_against_measurements": {"summary": "The works were compared with published values for 30 pairs. The 6 pairs of solid elements, whose values rest on estimated surface energies, were 0.27 J/m² off (root mean square), but the 24 of a metal on a carbide, nitride or boride, mostly measured as liquid drops and then raised by 28% (the median by which the solid metals' calculated surface energies exceed their liquids' measured surface tensions), were 1.3 J/m² too high on average, and their differences hardly beat predicting none (1.15 against 1.26 J/m²). The work functions of 41 faces, nearly all of elements, were 0.31 eV off, and 0.11 eV too low on average. Works between other compounds, and the distance, are unchecked. About a fifth of the library was added after this comparison: most of its magnets, ordered alloys and semimetals, every crystal of over 24 atoms, and those with Pr, Nd or a noble gas.", "properties": {"work of separation": {"bar": "missed, with an error in a change of 1.18 J/m², against a bar of 0.45 and 1.44 for predicting no change", "least_change_taken_as_resolved": "1.45 J/m²"}, "contact potential": {"bar": "missed, with an error in a change of 0.41 eV, against a bar of 0.30 and 0.82 for predicting no change", "least_change_taken_as_resolved": "0.45 eV"}}}, "warnings": ["Nothing tests how far the two crystals would react in time, or whether this interface could be grown. Other faces, endings or oxygen contents can give very different values."], "caution": "Some of these results are doubtful; see the notes after them.", "substrate": {"formula": "AuSn4", "space_group": "Ccce", "lattice_lengths_A": [6.533, 11.803, 6.516], "face": "(010)", "cells_in_the_ending": 1, "outer_planes_before_relaxing": "Au, Sn₄ at 1.5 Å (the cut goes through a plane of Au₂, and leaves it partly filled, with Au)", "on_the_relaxed_bare_face": "each element's outermost atom lies at a depth of 0.0 Å for Au and 0.4 Å for Sn", "bare_work_function_eV": 4.36}, "film": {"formula": "SrPd5", "space_group": "P6/mmm", "lattice_lengths_A": [5.387, 5.387, 4.39], "face": "(0001)", "cells_in_the_ending": 1, "outer_planes_before_relaxing": "Pd₃, SrPd₂ at 2.2 Å", "on_the_relaxed_bare_face": "each element's outermost atom lies at a depth of 0.0 Å for Pd and 2.0 Å for Sr", "note": "The lattice lengths are the unstrained crystal's, and the bare levels the strained film's.", "bare_work_function_eV": 5.07}, "fit": "5 cells of SrPd₅(0001) on 3 of AuSn₄(010), with [1-100] along [101], in 127.7 Å² and 150 atoms; the film is strained by +2.8% and −1.1% in the plane and −0.5% along its normal", "values": {"work_of_separation_J_per_m2": 2.97, "shortest_distance_across_A": 2.65, "contact_potential_eV": 0.71}, "standard_errors": {}, "definitions": {"work_of_separation_J_per_m2": "The energy to part the interface into two relaxed slabs, with the film still strained.", "shortest_distance_across_A": "The shortest distance between an atom of the substrate and one of the film.", "contact_potential_eV": "The film's work function less the substrate's, on the bare faces that join."}, "search": ["the learned potential PET-MAD, with D3's dispersion, relaxed 32 placings of 2 pairs of endings, and has a work of separation of 3.21 J/m² for this one", "AuSn₄ ends, before relaxing and in one cell of its face, in Au, Sn₄ at 1.5 Å (the cut goes through a plane of Au₂, and leaves it partly filled, with Au)", "SrPd₅ ends, before relaxing and in one cell of its face, in Pd₃, SrPd₂ at 2.2 Å"], "other_endings": ["in the same DFT with SrPd₅ ending in SrPd₂, Pd₃ at 2.2 Å, which ranks 0.64 J/m² behind: contact potential −0.48 eV and work of separation 2.35 J/m², with a bare work function of 3.89 eV for SrPd₅ and Pd–Sn nearest across (its joined cell's furthest atom, of Au, moved 2.81 Å; less sure, for a rearranged joined cell)"], "bonding": "shortest distance across 2.65 Å (Pd–Sn, the film's atom first); contacts within 1.17 times their covalent radii and 0.7 Å of both atoms' shortest: Pd–Sn 37.6 per nm² at 2.65–2.96 Å, Pd–Au 8.6 per nm² at 2.77–3.03 Å, Sr–Au 0.8 per nm² at 3.12 Å, Sr–Sn 3.1 per nm² at 3.31–3.42 Å", "structure": {"cell_A": [[6.516, 6.533, 0.0], [-13.031, 6.533, 0.0], [0.0, 0.0, 35.84]], "symbols": "Au Sn Sn Sn Sn Sn Sn Sn Sn Au Au Sn Sn Sn Sn Sn Sn Sn Sn Au Au Sn Sn Sn Sn Sn Sn Sn Sn Au Au Sn Sn Sn Sn Sn Sn Sn Sn Au Au Sn Sn Sn Sn Sn Sn Sn Sn Au Au Sn Sn Sn Sn Sn Sn Sn Sn Au Sr Pd Pd Pd Pd Pd Sr Pd Pd Pd Pd Pd Sr Pd Pd Pd Pd Pd Sr Pd Pd Pd Pd Pd Sr Pd Pd Pd Pd Pd Sr Pd Pd Pd Pd Pd Sr Pd Pd Pd Pd Pd Sr Pd Pd Pd Pd Pd Sr Pd Pd Pd Pd Pd Sr Pd Pd Pd Pd Pd Sr Pd Pd Pd Pd Pd Sr Pd Pd Pd Pd Pd Sr Pd Pd Pd Pd Pd Sr Pd Pd Pd Pd Pd Sr Pd Pd Pd Pd Pd", "substrate_atoms": 60, "positions_from_the_learned_potential_A": [[-6.52, 6.52, 6.83], [-8.33, 4.67, 7.28], [-4.71, 8.38, 7.27], [-1.86, 8.36, 7.22], [-4.66, 11.23, 7.21], [-7.59, 5.46, 10.08], [-5.44, 7.62, 10.08], [-2.18, 8.73, 10.11], [-4.34, 10.88, 10.11], [-6.52, 9.8, 11.63], [-3.26, 6.53, 11.63], [-1.09, 7.62, 13.21], [-5.42, 11.95, 13.31], [-8.6, 4.39, 13.27], [-4.33, 8.73, 13.21], [-2.64, 7.13, 15.77], [-6.57, 10.5, 15.81], [-3.39, 10.11, 17.15], [-4.64, 4.95, 17.17], [-5.41, 7.89, 15.58], [-6.52, 13.06, 6.83], [-8.33, 11.2, 7.28], [1.81, 1.85, 7.27], [-8.38, 8.36, 7.22], [1.85, 4.7, 7.21], [5.44, 5.46, 10.08], [1.08, 1.08, 10.08], [-8.7, 8.73, 10.11], [2.18, 4.35, 10.11], [0.0, 3.27, 11.63], [-9.77, 6.53, 11.63], [-7.54, 7.71, 13.32], [1.08, 5.47, 13.4], [-8.7, 10.85, 13.13], [-10.83, 8.7, 13.15], [-7.71, 5.93, 15.81], [1.36, 3.25, 15.82], [3.55, 5.41, 15.8], [-10.65, 6.72, 15.77], [-8.55, 8.8, 17.32], [-0.0, 6.52, 6.83], [-1.82, 4.67, 7.28], [1.81, 8.38, 7.27], [-1.86, 1.82, 7.22], [-4.66, 4.7, 7.21], [-1.07, 5.46, 10.08], [1.08, 7.62, 10.08], [-2.18, 2.19, 10.11], [-4.34, 4.35, 10.11], [-6.52, 3.27, 11.63], [3.26, 6.53, 11.63], [-1.09, 1.03, 13.21], [-5.33, 5.42, 13.52], [-2.27, 4.28, 12.99], [2.11, 8.64, 13.35], [-0.75, 0.99, 17.48], [-0.04, 9.33, 15.71], [-1.54, 4.15, 15.81], [0.6, 6.34, 17.12], [-2.57, 1.58, 15.47], [-8.57, 8.85, 28.69], [-6.38, 11.06, 29.01], [3.58, 5.34, 29.01], [3.16, 6.89, 26.82], [-5.31, 12.12, 26.8], [-7.91, 11.46, 26.81], [-8.57, 8.85, 24.57], [-6.4, 11.02, 24.65], [3.6, 5.37, 24.65], [3.15, 6.89, 22.47], [-5.3, 12.12, 22.48], [-7.91, 11.45, 22.47], [-8.55, 8.83, 20.47], [-6.41, 11.12, 20.25], [3.62, 5.36, 20.26], [3.14, 6.92, 18.07], [-5.31, 12.07, 17.88], [-7.92, 11.46, 17.97], [0.56, 6.24, 28.69], [-3.77, 1.91, 29.01], [-0.33, 9.26, 29.01], [-7.26, 4.28, 26.82], [-2.7, 2.97, 26.8], [1.21, 8.85, 26.81], [0.56, 6.24, 24.57], [2.73, 8.41, 24.65], [-0.31, 9.29, 24.65], [-7.27, 4.28, 22.47], [-2.71, 2.98, 22.49], [1.2, 8.85, 22.46], [0.57, 6.23, 20.56], [-3.76, 1.92, 20.27], [-0.35, 9.29, 20.25], [-7.25, 4.28, 17.98], [-2.73, 3.01, 17.98], [1.23, 8.86, 18.05], [-0.75, 1.01, 28.69], [1.44, 3.22, 29.01], [-1.63, 4.04, 29.01], [-2.05, 5.59, 26.82], [2.51, 4.28, 26.8], [-0.09, 3.62, 26.81], [-0.75, 1.01, 24.57], [1.42, 3.19, 24.65], [-1.61, 4.07, 24.65], [-2.04, 5.6, 22.47], [2.53, 4.27, 22.46], [-0.09, 3.64, 22.46], [-0.77, 1.05, 20.74], [1.47, 3.15, 20.27], [-1.67, 4.06, 20.28], [-2.0, 5.63, 18.04], [2.5, 4.29, 18.01], [-0.1, 3.66, 18.12], [-3.35, 10.16, 28.69], [-7.68, 5.83, 29.01], [-10.76, 6.65, 29.01], [-11.17, 8.2, 26.82], [-6.61, 6.89, 26.8], [-9.22, 6.24, 26.81], [-3.35, 10.16, 24.57], [-7.7, 5.8, 24.65], [-10.74, 6.68, 24.65], [-11.15, 8.2, 22.47], [-6.62, 6.89, 22.49], [-9.22, 6.24, 22.43], [-3.37, 10.17, 20.58], [-7.63, 5.78, 20.26], [-10.83, 6.68, 20.24], [-11.21, 8.18, 17.96], [-6.56, 6.88, 18.0], [-9.22, 6.18, 18.08], [-4.66, 4.93, 28.69], [-2.47, 7.14, 29.01], [-5.54, 7.96, 29.01], [-5.96, 9.51, 26.82], [-1.4, 8.2, 26.8], [-4.0, 7.54, 26.81], [-4.66, 4.93, 24.57], [-2.49, 7.11, 24.65], [-5.52, 7.98, 24.65], [-5.96, 9.51, 22.44], [-1.39, 8.2, 22.48], [-3.99, 7.55, 22.48], [-4.64, 4.92, 20.6], [-2.44, 7.15, 20.27], [-5.51, 7.89, 20.3], [-5.89, 9.47, 18.15], [-1.39, 8.24, 17.91], [-3.98, 7.53, 18.1]], "relaxed_positions_A": [[-6.52, 6.52, 6.83], [-8.33, 4.67, 7.28], [-4.71, 8.38, 7.27], [-1.86, 8.36, 7.22], [-4.66, 11.23, 7.21], [-7.59, 5.46, 10.08], [-5.44, 7.62, 10.08], [-2.18, 8.73, 10.11], [-4.34, 10.88, 10.11], [-6.52, 9.8, 11.63], [-3.26, 6.53, 11.63], [-1.09, 7.66, 13.22], [-5.39, 11.93, 13.31], [-8.68, 4.38, 13.27], [-4.36, 8.69, 13.19], [-2.7, 7.15, 15.77], [-6.63, 10.45, 15.81], [-3.38, 10.11, 17.24], [-4.62, 4.98, 17.26], [-5.4, 7.93, 15.62], [-6.52, 13.06, 6.83], [-8.33, 11.2, 7.28], [1.81, 1.85, 7.27], [-8.38, 8.36, 7.22], [1.85, 4.7, 7.21], [5.44, 5.46, 10.08], [1.08, 1.08, 10.08], [-8.7, 8.73, 10.11], [2.18, 4.35, 10.11], [0.0, 3.27, 11.63], [-9.77, 6.53, 11.63], [-7.61, 7.75, 13.32], [1.04, 5.47, 13.45], [-8.67, 10.85, 13.14], [-10.81, 8.69, 13.14], [-7.64, 5.92, 15.8], [1.3, 3.26, 15.81], [3.5, 5.45, 15.78], [-10.53, 6.78, 15.76], [-8.54, 8.8, 17.41], [-0.0, 6.52, 6.83], [-1.82, 4.67, 7.28], [1.81, 8.38, 7.27], [-1.86, 1.82, 7.22], [-4.66, 4.7, 7.21], [-1.07, 5.46, 10.08], [1.08, 7.62, 10.08], [-2.18, 2.19, 10.11], [-4.34, 4.35, 10.11], [-6.52, 3.27, 11.63], [3.26, 6.53, 11.63], [-1.06, 1.03, 13.2], [-5.37, 5.28, 13.43], [-2.3, 4.28, 12.98], [2.15, 8.62, 13.33], [-0.72, 0.98, 17.46], [0.1, 9.35, 15.71], [-1.53, 4.18, 15.79], [0.64, 6.32, 17.26], [-2.54, 1.6, 15.46], [-8.56, 8.86, 28.73], [-6.37, 11.06, 29.05], [3.59, 5.35, 29.05], [3.17, 6.9, 26.85], [-5.3, 12.12, 26.84], [-7.91, 11.47, 26.85], [-8.56, 8.85, 24.61], [-6.39, 11.03, 24.69], [3.61, 5.38, 24.69], [3.16, 6.9, 22.51], [-5.3, 12.12, 22.52], [-7.9, 11.47, 22.5], [-8.54, 8.84, 20.52], [-6.37, 11.14, 20.27], [3.6, 5.35, 20.29], [3.19, 6.95, 18.09], [-5.31, 12.08, 17.76], [-7.92, 11.46, 17.98], [0.56, 6.24, 28.73], [-3.76, 1.92, 29.05], [-0.32, 9.27, 29.05], [-7.26, 4.28, 26.85], [-2.69, 2.98, 26.84], [1.22, 8.85, 26.85], [0.56, 6.24, 24.61], [2.73, 8.42, 24.69], [-0.3, 9.3, 24.69], [-7.27, 4.28, 22.51], [-2.7, 2.99, 22.54], [1.21, 8.85, 22.5], [0.59, 6.22, 20.66], [-3.71, 1.94, 20.31], [-0.38, 9.27, 20.28], [-7.22, 4.28, 17.99], [-2.75, 3.06, 17.94], [1.23, 8.85, 18.09], [-0.74, 1.02, 28.73], [1.45, 3.22, 29.05], [-1.63, 4.04, 29.05], [-2.04, 5.59, 26.85], [2.52, 4.28, 26.84], [-0.09, 3.63, 26.85], [-0.74, 1.02, 24.61], [1.43, 3.19, 24.69], [-1.61, 4.07, 24.69], [-2.04, 5.6, 22.52], [2.54, 4.27, 22.51], [-0.08, 3.64, 22.49], [-0.75, 1.06, 20.77], [1.52, 3.17, 20.3], [-1.73, 4.08, 20.32], [-1.93, 5.66, 18.02], [2.49, 4.31, 18.0], [-0.12, 3.61, 18.18], [-3.35, 10.16, 28.73], [-7.67, 5.84, 29.05], [-10.75, 6.65, 29.05], [-11.16, 8.2, 26.85], [-6.6, 6.9, 26.84], [-9.21, 6.24, 26.85], [-3.35, 10.16, 24.61], [-7.69, 5.8, 24.69], [-10.73, 6.68, 24.69], [-11.14, 8.2, 22.51], [-6.62, 6.89, 22.54], [-9.22, 6.24, 22.48], [-3.37, 10.17, 20.66], [-7.62, 5.8, 20.3], [-10.83, 6.66, 20.26], [-11.19, 8.19, 17.97], [-6.56, 6.89, 18.01], [-9.22, 6.14, 18.09], [-4.65, 4.94, 28.73], [-2.46, 7.14, 29.05], [-5.54, 7.96, 29.05], [-5.95, 9.51, 26.85], [-1.39, 8.2, 26.84], [-4.0, 7.55, 26.85], [-4.65, 4.93, 24.61], [-2.48, 7.11, 24.69], [-5.52, 7.99, 24.69], [-5.96, 9.52, 22.49], [-1.39, 8.21, 22.52], [-3.99, 7.55, 22.51], [-4.66, 4.93, 20.68], [-2.38, 7.13, 20.3], [-5.56, 7.9, 20.34], [-5.88, 9.49, 18.18], [-1.39, 8.27, 17.85], [-3.97, 7.53, 18.18]], "largest_force_eV_per_A": 0.047}, "notes_on_the_results": {"warnings": ["The joined cell has rearranged, moving an atom of Au in AuSn₄ by 3.4 Å, and another search could end elsewhere."]}, "run_times": ["structure search with the learned potential PET-MAD and D3 (150 atoms): 355 s on 16 vCPUs (AMD EPYC).", "r²SCAN+rVV10 relaxation of a slab in our DFT code, 5 runs (60 to 150 atoms): 138 to 1,008 s each on 16 vCPUs (Intel Xeon).", "r²SCAN+rVV10 single point of a slab in our DFT code, 5 runs (60 to 150 atoms): 85 to 512 s each on 16 vCPUs (Intel Xeon)."]}